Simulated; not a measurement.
{"formula": "CaSn(CO3)2", "space_group": "R-3", "property": "band gap under pressure", "method": {"name": "r²SCAN, from cells of slightly less and more volume with the shape and atoms relaxed, at 0 K", "program": "dft", "known_error": "In our tests of r²SCAN on nine mostly stiff crystals without moments, the gap's dE/d ln V was on average 1.0 eV from the measured one and its dE/dP 7 meV per GPa, though a soft crystal's error per GPa can be many times that."}, "notes": ["The slopes leave out spin–orbit coupling, which can change them.", "The remaining notes are on the crystal's structure and ground state.", "The gap in r²SCAN is typically 20 to 30% too narrow, by our tests."], "caution": "Some of these results are doubtful; see the notes after them.", "structure": {"cell": {"a": 5.108, "c": 17.47}, "sites": [["Ca", "3a", 0, 0, 0], ["Sn", "3b", 0, 0, 0.5], ["C", "6c", 0, 0, 0.2528], ["O", "18f", 0.0253, 0.2637, 0.7474]], "relaxed_in": "r²SCAN", "starting_structure": "a calculated one from the Alexandria database"}, "values": {"gap_slope_with_pressure_meV_per_GPa": null, "gap_slope_with_log_volume_eV": null, "least_direct_gap_slope_with_log_volume_eV": null, "hydrostatic_bulk_modulus_GPa": 72.6}, "ground_state": {"method": "r²SCAN", "program": "dft", "energy_above_hull_meV_per_atom": 112, "band_gap_eV": 3.97, "band_gap_with_spin_orbit_eV": 3.92, "magnetic_order": "none"}, "notes_on_the_results": {"notes": ["With 2% less and more volume (steps of 0.02 in ln V), and the shape and atoms relaxed, the pressure changes by +1.51 and −1.39 GPa, which is a bulk modulus of 72.6 GPa. Each 1% of volume changes a by 0.14% and c by 0.72%.", "The r²SCAN gap changes by −7 meV when squeezed and by −5 meV when stretched. Those make no single slope. The squeezed side alone gives a dE/d ln V of 0.33 eV and the stretched side −0.23, and neither counts as a result.", "The least direct gap changes by −13 meV when squeezed and by +2 meV when stretched. Those make no single slope. The squeezed side alone gives a dE/d ln V of 0.63 eV and the stretched side 0.08, and neither counts as a result."]}, "run_times": {"this_property": ["r²SCAN relaxation in a fixed cell, 5 runs (10 atoms, 320 k-points): from 7 s (1 step) to 10 s (4 steps) on 16 vCPUs (AMD EPYC), summing to 42 s.", "r²SCAN single point with band energies, 3 runs (10 atoms, 81 k-points, bands at 53 k-points): 7 to 9 s each on 4 vCPUs (AMD EPYC), summing to 25 s.", "Together these used 13 vCPU-minutes."]}}